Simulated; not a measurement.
{"formula": "BeZnSn2As4", "space_group": "I-42m", "property": "Bader charges", "method": {"name": "r²SCAN, with Bader's analysis of the density", "program": "our DFT code", "known_error": "In our tests on over 100 crystals, our DFT code's and VASP's mean charges of an element differed by 0.01 e in the median, and by about 0.3 e at most, in perchlorates, where our DFT code's match a calculation with all the electrons."}, "notes": ["A Bader charge is not an oxidation state: in a salt it's usually smaller, and in an alloy it also counts how the atoms share the space.", "Our own script averages the atoms' charges, and gives any maximum of the density on a bond between two like atoms of a non-metal or metalloid to those atoms.", "The values leave out spin–orbit coupling.", "The remaining notes are on the crystal's structure and ground state.", "With spin–orbit coupling a gap in r²SCAN is usually too narrow, so it needn't be nearer the real one than the gap without."], "caution": "The crystal's structure or ground state is in some doubt; see the notes after the results.", "values": {"mean_charges_e": {"Be": 1.57, "Zn": 0.58, "Sn": 0.82, "As": -0.95}, "mean_basin_volumes_Å3": {"Be": 2.8, "Zn": 16.1, "Sn": 24.3, "As": 30.6}}, "structure": {"cell": {"a": 5.781, "c": 11.359}, "sites": [["Be", "2a", 0, 0, 0], ["Zn", "2b", 0, 0, 0.5], ["Sn", "4d", 0, 0.5, 0.25], ["As", "8i", 0.2364, 0.2364, 0.1066]], "relaxed_in": "r²SCAN", "starting_structure": "a calculated one from the Alexandria database"}, "ground_state": {"method": "r²SCAN", "program": "our DFT code", "energy_above_hull_meV_per_atom": 4, "magnetic_order": "none"}, "notes_on_the_results": {"notes": ["The remaining notes are on the crystal's structure and ground state.", "In r²SCAN, a gap as narrow as this crystal's is often half the real one, or less."]}, "run_times": {"this_property": ["Our DFT code, r²SCAN single point with Bader charges (8 atoms, 200 k-points): 20 s on 4 vCPUs (AMD EPYC)."]}}